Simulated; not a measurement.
{"formula": "SrPd3Tl2", "space_group": "P6/mmm", "property": "Bader charges", "method": {"name": "r²SCAN, with Bader's analysis of the density", "program": "our DFT code", "known_error": "In our tests on over 100 crystals, our DFT code's and VASP's mean charges of an element differed by 0.01 e in the median, and by about 0.3 e at most, in perchlorates, where our DFT code's match a calculation with all the electrons."}, "notes": ["A Bader charge is not an oxidation state: in a salt it's usually smaller, and in an alloy it also counts how the atoms share the space.", "Our own script averages the atoms' charges, and gives any maximum of the density on a bond between two like atoms of a non-metal or metalloid to those atoms.", "Electrons between the atoms, as in an electride, count as an atom's unless the density has a maximum there.", "The values leave out spin–orbit coupling."], "caution": "The crystal's structure or ground state is in some doubt; see the notes after the results.", "values": {"mean_charges_e": {"Sr": 1.44, "Pd": -0.46, "Tl": -0.02}, "mean_basin_volumes_Å3": {"Sr": 20.4, "Pd": 22.2, "Tl": 22.3}}, "structure": {"cell": {"a": 5.895, "c": 4.367}, "sites": [["Sr", "1a", 0, 0, 0], ["Pd", "3g", 0.5, 0, 0.5], ["Tl", "2c", "1/3", "2/3", 0]], "relaxed_in": "r²SCAN", "starting_structure": "a calculated one from the Alexandria database"}, "ground_state": {"method": "r²SCAN", "program": "our DFT code", "energy_above_hull_meV_per_atom": 23, "magnetic_order": "none"}, "notes_on_the_results": {"notes": ["The remaining notes are on the crystal's structure and ground state.", "The crystal lies 23 meV per atom above another structure of this formula, one from our own calculations in space group P6mm."]}, "run_times": {"this_property": ["Our DFT code, r²SCAN single point with Bader charges (6 atoms, 891 k-points): 27 s on 4 vCPUs (Intel Xeon)."]}}